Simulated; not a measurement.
{"title": "The residual resistivity of Ta2Si (CuAl2 type) with vacancies on sites of Si, 6.2 for each 100 of all its sites, which is 19% of its Si sites", "composition, at.%": {"Ta": 71.1, "Si": 28.9}, "the perfect crystal": "Ta2Si (CuAl2 type), I4/mcm (140)", "series": ["The residual resistivity of Ta2Si (CuAl2 type) with vacancies on sites of Si", "The residual resistivity of Ta2Si (CuAl2 type) with defects, about 6 for each 100 of all the crystal's sites", "The residual resistivity of silicides with vacancies on sites of Si, about 6 for each 100 of all the crystal's sites"], "method": "The Kubo–Greenwood formula, summed by our own script on the levels and velocities of plane-wave PAW DFT in VASP 6.6.1, in r²SCAN, PBEsol and LDA, all on structures that PBEsol relaxed at 400 eV on 2×2×2 k-points. Each method has one self-consistent run on each cell, on 8 other inequivalent k-points, at 400 eV, with a Gaussian smearing of 0.1 eV and the PBE PAW datasets Si and Ta. The runs have no spin, and no moments were tried. A periodic cell conducts perfectly by itself, so each one's conductivity, as a mean over directions, was summed with an added scattering rate η of 0.1 to 0.5 eV (a Lorentzian's half width), and fitted to 1/(ρ + aη) + cη. The result is the cells' mean ρ, and the extrapolation is our own. The atoms are at rest, so it leaves out phonons, as well as grain boundaries, surfaces, spin–orbit coupling and localisation beyond the cell.", "structures found by": "Three supercells of different shapes each had 140 Ta and 70 Si sites. In each, 13 random Si atoms were taken out. Each cell was shaken and relaxed on the learned potential PET-MAD, and PBEsol then relaxed its atoms and its cell. The disorder is frozen in, and wasn't annealed. We didn't calculate whether the crystal would hold so much, or would hold it in this form, so a real film may instead have other defects, clusters or a second phase.", "our tests": "We compared about 680 of our results with about 3 defects for each 100 sites, in PBEsol, with the dilute limit by another method and program, which they needn't match exactly. In hosts with ample carriers, about 530 defects with no spin gave a median of 0.99 times that limit, with four fifths between 0.78 and 1.22 times, and all between 0.3 and 2.5. Another 70 weak scatterers, whose limit is under 5 µΩ·cm, gave 0.8 to 2.3 times, and 34 that were run with spin 0.2 to 1.9. In semimetals and other hosts with few carriers, 46 gave 0.1 to 3.3 times. That leaves out the cases that we call unresolved and ten whose guests lay in another place, and no larger amount was compared. The functionals share these errors, so their spread is no bound on them.", "lab check": "This method narrowly passed its lab check on crystals. r²SCAN (or PBEsol, for three with moments) was off by a factor of 1.32 on average, where our limit for passing is 1.35, against the measured residual resistivities of 21 crystals with 2 to 26% of vacancies or solutes. It gave 0.6 to 1.3 times the measured value, but 3.5 times for one nitride whose perfect crystal is unstable. It put in the right order all ten pairs that differ only in amount, and whose measured values differ by over 20%. None had interstitials or exchanged atoms, and none was of NiAl, TiN, Ru, Mo, Rh or Ir.", "doubts": ["The perfect crystal should give zero, but gives 12 µΩ·cm in r²SCAN, 15 µΩ·cm in PBEsol and 15 µΩ·cm in LDA, as the fit can take low transitions between a crystal's own bands for scattering. This value may be too high by about as much.", "Spin–orbit coupling, which these values lack, raised the resistivity of a lone defect of their sort by 63% in our other runs."], "results": {"r²SCAN": {"the residual resistivity, in µΩ·cm": 104, "the same from each cell alone, µΩ·cm": [102, 106, 104], "the same from η of 0.2 to 0.6 eV, µΩ·cm": 107, "the same for the perfect crystal, which should give zero, µΩ·cm": 12.1, "states at the Fermi level, per eV and atom": 0.63}, "PBEsol": {"the residual resistivity, in µΩ·cm": 100, "the same from each cell alone, µΩ·cm": [96.8, 103, 100], "the same from η of 0.2 to 0.6 eV, µΩ·cm": 103, "the same for the perfect crystal, which should give zero, µΩ·cm": 15.1, "states at the Fermi level, per eV and atom": 0.68, "the perfect crystal's states there": 0.51}, "LDA": {"the residual resistivity, in µΩ·cm": 99.1, "the same from each cell alone, µΩ·cm": [95.4, 103, 98.9], "the same from η of 0.2 to 0.6 eV, µΩ·cm": 102, "the same for the perfect crystal, which should give zero, µΩ·cm": 15.4, "states at the Fermi level, per eV and atom": 0.68, "the perfect crystal's states there": 0.52}}, "the methods' range, as % of their mean": 5, "the resistivity over the number of defects for each 100 of all the sites, µΩ·cm": {"r²SCAN": 17, "PBEsol": 16, "LDA": 16}, "the relaxed cells, in PBEsol": {"density, g/cm³": 13.9, "the perfect crystal's density, g/cm³": 13.7, "swelling over the perfect crystal with as many sites, % by volume (unsure by 0.5 points or more)": -2.8, "the largest principal strain of any cell against the perfect crystal, at equal volumes, % (unsure by up to 2 points)": 0.5, "rms move of the atoms from their sites, Å": 0.1, "shortest and typical distance from an atom of the first element to the nearest of the second, Å": {"Si–Si": [2.44, 2.49], "Si–Ta": [2.53, 2.59], "Ta–Ta": [2.69, 2.77]}}, "the first cell": {"vectors, Å": [[-3.029, -3.028, -12.51], [-3.017, -15.153, 2.503], [-15.172, 3.048, 2.504]], "atoms, Å": [["Si", -12.13, 0.0, -6.23], ["Si", -9.06, -15.16, -3.76], ["Si", -9.07, -15.16, -6.29], ["Si", -6.03, -12.11, -6.21], ["Si", -18.16, -12.08, -1.3], ["Si", -15.22, -9.13, -6.27], ["Si", -12.17, -6.08, -6.26], ["Si", -12.13, -6.11, -8.81], ["Si", -12.15, -12.09, -1.25], ["Si", -12.19, -12.12, -3.78], ["Si", -9.11, -9.05, -3.73], ["Si", -9.07, -9.12, -6.29], ["Si", -6.02, -6.04, -6.26], ["Si", -6.08, -6.01, -8.82], ["Si", -6.1, 0.03, -1.19], ["Si", -9.08, -15.15, -1.21], ["Si", -6.04, -12.09, -1.25], ["Si", -6.03, -12.13, -3.75], ["Si", -18.23, -6.07, -3.78], ["Si", -15.21, -3.07, -3.72], ["Si", -15.15, -2.98, -6.28], ["Si", -18.15, -12.07, 3.76], ["Si", -18.16, -12.08, 1.28], ["Si", -15.14, -8.98, 1.19], ["Si", -15.16, -9.0, -1.29], ["Si", -12.14, -6.08, -3.78], ["Si", -9.12, -3.06, -3.72], ["Si", -9.12, -3.0, -6.28], ["Si", -12.17, -12.05, 3.8], ["Si", -9.16, -9.04, 1.24], ["Si", -9.15, -9.05, -1.2], ["Si", -5.98, -6.06, -1.24], ["Si", -6.0, -6.04, -3.74], ["Si", -3.0, -3.02, -3.73], ["Si", -2.98, -3.01, -6.31], ["Si", -9.07, -15.18, -8.73], ["Si", -6.07, -12.12, 1.28], ["Si", -3.02, -9.14, 1.33], ["Si", -3.04, -9.1, -1.19], ["Si", -15.14, -3.07, 1.23], ["Si", -15.16, -3.06, -1.22], ["Si", -12.1, 0.03, -1.24], ["Si", -12.12, 0.07, -3.73], ["Si", -18.2, -12.12, -5.97], ["Si", -15.22, -9.11, -8.73], ["Si", -9.11, -3.09, 1.24], ["Si", -9.09, -3.08, -1.21], ["Si", -12.16, -12.1, -6.25], ["Si", -12.16, -12.11, -8.8], ["Si", -9.06, -9.11, -8.79], ["Si", -6.05, -6.01, -11.3], ["Si", -18.21, -6.1, -6.24], ["Si", -18.19, -6.09, -8.78], ["Si", -15.16, -2.96, -8.73], ["Si", -12.07, 0.06, 1.26], ["Si", -9.13, -3.01, -8.8], ["Si", -3.01, -3.01, -11.3], ["Ta", -13.13, -14.2, -7.47], ["Ta", -10.16, -0.93, -7.55], ["Ta", -14.28, -13.17, -5.07], ["Ta", -14.22, -11.19, -7.51], ["Ta", -6.94, -14.1, -7.56], ["Ta", -6.98, -16.16, -5.05], ["Ta", -8.11, -13.1, -5.0], ["Ta", -8.03, -11.2, -7.55], ["Ta", -19.18, -8.18, -7.46], ["Ta", -19.26, -9.97, -5.05], ["Ta", -5.16, -10.15, -7.59], ["Ta", -5.09, -8.12, -10.03], ["Ta", -16.07, -11.09, -4.89], ["Ta", -16.14, -13.04, -2.54], ["Ta", -17.2, -10.05, -2.57], ["Ta", -17.17, -8.2, -4.92], ["Ta", -13.14, -8.13, -7.5], ["Ta", -13.19, -10.01, -4.96], ["Ta", -14.24, -7.13, -4.96], ["Ta", -14.2, -5.07, -7.53], ["Ta", -10.02, -5.05, -10.06], ["Ta", -10.08, -7.04, -7.52], ["Ta", -11.18, -4.02, -7.52], ["Ta", -11.14, -1.98, -10.03], ["Ta", -10.08, -11.14, -4.99], ["Ta", -10.08, -13.1, -2.51], ["Ta", -11.17, -10.05, -2.51], ["Ta", -11.14, -8.13, -5.03], ["Ta", -7.0, -8.1, -7.52], ["Ta", -7.04, -10.05, -4.98], ["Ta", -8.09, -7.03, -5.01], ["Ta", -8.12, -5.07, -7.51], ["Ta", -3.95, -5.0, -9.97], ["Ta", -4.0, -7.03, -7.53], ["Ta", -5.0, -3.96, -7.56], ["Ta", -5.02, -2.14, -9.95], ["Ta", -7.02, -14.18, -2.48], ["Ta", -3.99, -1.04, -2.44], ["Ta", -8.12, -13.06, 0.0], ["Ta", -8.12, -11.12, -2.49], ["Ta", -3.94, -11.1, -4.94], ["Ta", -3.96, -13.08, -2.48], ["Ta", -5.02, -10.03, -2.53], ["Ta", -5.03, -8.14, -4.97], ["Ta", -16.14, -5.1, -5.03], ["Ta", -16.19, -6.96, -2.5], ["Ta", -17.28, -4.09, -2.44], ["Ta", -17.24, -1.99, -5.06], ["Ta", -13.04, -1.97, -7.57], ["Ta", -13.13, -4.0, -5.01], ["Ta", -14.2, -0.95, -4.96], ["Ta", -17.11, -14.24, -5.03], ["Ta", -16.1, -11.11, 0.0], ["Ta", -16.07, -13.04, 2.51], ["Ta", -17.12, -9.99, 2.54], ["Ta", -17.26, -8.0, -0.07], ["Ta", -13.11, -8.09, -2.52], ["Ta", -13.04, -10.04, 0.02], ["Ta", -13.98, -6.89, -0.02], ["Ta", -14.11, -5.15, -2.45], ["Ta", -10.08, -5.08, -5.04], ["Ta", -10.15, -6.97, -2.46], ["Ta", -11.2, -4.1, -2.45], ["Ta", -11.16, -2.05, -4.97], ["Ta", -7.04, -2.06, -7.51], ["Ta", -7.05, -4.0, -5.0], ["Ta", -8.12, -0.98, -4.99], ["Ta", -11.15, -14.19, -5.02], ["Ta", -10.15, -11.18, 0.06], ["Ta", -10.19, -13.02, 2.46], ["Ta", -11.23, -10.1, 2.45], ["Ta", -11.26, -7.92, -0.01], ["Ta", -7.03, -8.11, -2.48], ["Ta", -7.03, -10.03, 0.02], ["Ta", -8.05, -6.94, 0.03], ["Ta", -8.09, -5.13, -2.51], ["Ta", -3.95, -5.08, -5.02], ["Ta", -3.91, -7.12, -2.56], ["Ta", -5.01, -3.95, -2.46], ["Ta", -5.06, -2.05, -5.01], ["Ta", -16.14, 1.05, -5.07], ["Ta", -16.12, -0.97, -2.5], ["Ta", -5.04, -16.11, -2.5], ["Ta", -5.01, -14.21, -5.05], ["Ta", -3.99, -11.18, 0.02], ["Ta", -7.0, -16.08, -10.02], ["Ta", -8.11, -13.06, -9.95], ["Ta", -5.11, -8.05, 0.09], ["Ta", -16.19, -5.19, -0.04], ["Ta", -16.12, -7.05, 2.54], ["Ta", -2.06, -7.04, 0.02], ["Ta", -2.09, -5.03, -2.44], ["Ta", -13.09, -2.05, -2.51], ["Ta", -13.02, -4.17, 0.0], ["Ta", -14.16, -0.94, 0.01], ["Ta", -14.18, 1.0, -2.48], ["Ta", -13.09, -14.17, -2.5], ["Ta", -10.05, -0.99, -2.48], ["Ta", -14.11, -13.01, 0.07], ["Ta", -14.24, -11.05, -2.54], ["Ta", -13.09, -8.09, 2.48], ["Ta", -16.26, -13.04, -7.5], ["Ta", -17.3, -10.21, -7.53], ["Ta", -14.14, -5.15, 2.45], ["Ta", -10.23, -5.19, 0.0], ["Ta", -10.18, -6.95, 2.46], ["Ta", -11.22, -4.1, 2.45], ["Ta", -11.2, -2.07, 0.01], ["Ta", -7.04, -2.07, -2.49], ["Ta", -6.97, -4.08, 0.05], ["Ta", -8.11, -0.95, 0.07], ["Ta", -11.18, -14.1, 0.03], ["Ta", -10.04, -11.09, -10.08], ["Ta", -10.07, -13.07, -7.51], ["Ta", -11.16, -10.07, -7.52], ["Ta", -11.07, -8.21, -10.07], ["Ta", -3.94, -5.02, -0.06], ["Ta", -7.02, -10.13, -9.98], ["Ta", -8.16, -7.1, -10.09], ["Ta", -5.12, -2.01, 0.02], ["Ta", -1.0, -2.07, -2.45], ["Ta", -1.0, -3.99, -0.04], ["Ta", -2.07, -0.99, -0.07], ["Ta", -5.09, -14.18, 0.01], ["Ta", -13.07, -2.02, 2.51], ["Ta", -16.15, -7.03, -7.49], ["Ta", -17.24, -4.0, -7.51], ["Ta", -14.18, 0.97, 2.49], ["Ta", -10.0, 1.06, -0.05], ["Ta", -13.07, -4.0, -10.01], ["Ta", -14.16, -0.88, -9.94], ["Ta", -14.19, -11.01, 2.51], ["Ta", -7.07, -14.22, 2.56], ["Ta", -7.11, -3.91, -10.08], ["Ta", -11.2, -16.16, -7.57], ["Ta", -8.14, -11.15, 2.51], ["Ta", -19.07, -14.04, -7.53], ["Ta", -16.2, -0.85, -7.43], ["Ta", -5.16, -16.19, -7.41], ["Ta", -20.12, -11.19, -7.52]]}, "run_times": ["relaxations with the learned potential PET-MAD, and not DFT, 4 runs (197 to 210 atoms): 18 to 26 s each on 4 vCPUs (AMD EPYC, Intel Xeon).", "PBEsol relaxation, in VASP, 6 runs (197 to 210 atoms): 1,082 to 4,261 s each on 32 vCPUs (AMD EPYC, Intel Xeon).", "r²SCAN single point with optical matrix elements, in VASP, 6 runs (197 to 210 atoms): 1,956 to 4,823 s each on 32 vCPUs (AMD EPYC, Intel Xeon).", "PBEsol single point with optical matrix elements, in VASP, 6 runs (197 to 210 atoms): 1,029 to 2,084 s each on 32 vCPUs (AMD EPYC).", "LDA single point with optical matrix elements, in VASP, 6 runs (197 to 210 atoms): 1,041 to 2,250 s each on 32 vCPUs (AMD EPYC, Intel Xeon)."]}